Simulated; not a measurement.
{"formula": "Sc2Ga3Al3", "space_group": "Pmmm", "property": "relaxed structure and formation energy", "method": {"name": "r²SCAN", "program": "dft", "known_error": "On alloys and other crystals with few anions or none in our tests, it missed measured formation enthalpies by 0.05 eV per atom and volumes by 1.5% on average. Its competing phases and elements may have used any of our builds. Put on one zero, their energies agreed within 0.13 meV per atom in nine of ten, but about one magnetic run in fifty ended in another state."}, "notes": ["A learned potential took the relaxation's first steps, and DFT finished it. No distortion of lower symmetry was looked for, except any that an order of spins or orbitals brings, so the crystal may be unstable against one.", "The hull is built from a list of measured and predicted phases of these elements, in the same method. Most of those were relaxed by a learned potential and then loosely by DFT, which in a few left the potential's cell as it was.", "In our tests the cohesive energies of 22 transition metals missed by 0.4 eV per atom on average, and a compound carries its elements' errors in proportion.", "The states at the Fermi level are averaged over about 0.1 eV.", "A label such as Ga1 counts that element's sites, in the structure's order.", "The formation energy is relative to hcp Sc (ferromagnetic in r²SCAN, unlike the real metal; the moments lower that metal by about 40 meV per Sc atom), α-Ga and fcc Al.", "Our list of phases has no other structure of this formula, so none was compared."], "structure": {"cell": {"a": 4.045, "b": 4.075, "c": 8.154}, "sites": [["Sc", "2q", 0, 0, 0.2472], ["Ga", "1b", 0.5, 0, 0], ["Ga", "2t", 0.5, 0.5, 0.2557], ["Al", "1d", 0.5, 0, 0.5], ["Al", "1e", 0, 0.5, 0], ["Al", "1g", 0, 0.5, 0.5]], "relaxed_in": "r²SCAN", "before_relaxation": {"source": "a calculated one from the Alexandria database", "space_group": "Pmmm", "cell": {"a": 4.045, "b": 4.122, "c": 8.281}, "sites": [["Sc", "2q", 0, 0, 0.2466], ["Ga", "1b", 0.5, 0, 0], ["Ga", "2t", 0.5, 0.5, 0.2554], ["Al", "1d", 0.5, 0, 0.5], ["Al", "1e", 0, 0.5, 0], ["Al", "1g", 0, 0.5, 0.5]]}}, "values": {"formation_energy_eV_per_atom": -0.502, "energy_above_hull_meV_per_atom": 0, "cohesive_energy_eV_per_atom": 3.92, "band_gap_eV": 0.0, "states_at_fermi_level_per_eV_per_atom": 0.32, "unenhanced_sommerfeld_coefficient_mJ_per_K2_per_mol_of_atoms": 0.76, "density_g_per_cm3": 4.69, "volume_Å3_per_atom": 16.8, "magnetic_order": "none", "dimensions_of_bonding": 3, "is_polar": false, "nearest_neighbours_Å": {"Ga–Al": 2.84, "Sc–Ga": 2.86, "Sc–Al": 2.87}, "neighbours": {"Sc": "6 Ga (2 at 2.86 and 4 at 2.87 Å) and 6 Al (2 at 2.87, 2 at 2.89 and 2 at 2.90 Å) [cuboctahedron]", "Ga1": "4 Sc at 2.86 Å, 4 Al at 2.87 Å and 4 Ga at 2.92 Å [cuboctahedron]", "Ga2": "6 Al (2 at 2.84, 2 at 2.85 and 2 at 2.91 Å), 4 Sc at 2.87 Å and 2 Ga at 2.92 Å [cuboctahedron]", "Al1": "4 Ga at 2.85 Å, 4 Al at 2.87 Å and 4 Sc at 2.89 Å [cuboctahedron]", "Al2": "4 Sc at 2.87 Å and 8 Ga (4 at 2.87 and 4 at 2.91 Å) [cuboctahedron]", "Al3": "4 Ga at 2.84 Å, 4 Al at 2.87 Å and 4 Sc at 2.90 Å [cuboctahedron]"}, "lowest_mixture_of_other_formulas": [{"formula": "ScGaAl2", "space_group": "P4/mmm", "share_of_atoms": 0.667, "formation_energy_eV_per_atom": -0.494, "structure_is_from": "Alexandria"}, {"formula": "Sc2Ga5Al", "space_group": "Pbam", "share_of_atoms": 0.333, "formation_energy_eV_per_atom": -0.51, "structure_is_from": "Alexandria"}], "energy_above_that_mixture_meV_per_atom": -2}, "notes_on_the_results": {"notes": ["The relaxed crystal is itself among the listed phases, one from Alexandria.", "No lower state came from starting with parallel or opposed spins."]}, "run_times": {"relaxation_and_ground_state": ["The learned potential PET-MAD, first guess at the structure, which DFT may not use (8 atoms): 16 s on 4 vCPUs (Intel Xeon).", "r²SCAN single point, 10 runs: from 6 s (8 atoms, 294 k-points, light settings) to 19 s (8 atoms, 216 k-points, spin-polarised, light settings) on 4 vCPUs (AMD EPYC), summing to 1.8 min.", "r²SCAN single point, 2 runs (16 atoms, spin-polarised, light settings): 7 s (144 k-points) and 8 s (147 k-points) on 16 vCPUs (AMD EPYC).", "r²SCAN relaxation, 2 runs (8 atoms): 7 s (294 k-points, 5 steps) and 11 s (648 k-points, 4 steps) on 16 vCPUs (AMD EPYC).", "r²SCAN single point with band energies (8 atoms, 320 k-points, bands at 290 k-points): 8 s on 16 vCPUs (AMD EPYC).", "Together these used 19 vCPU-minutes."]}}